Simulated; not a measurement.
{"formula": "AgZr(BO3)2", "space_group": "C2/c", "property": "orbital make-up of the electronic states", "method": {"name": "r²SCAN, with Löwdin's projections of the states", "program": "our DFT code", "known_error": "In our tests on 61 crystals, our DFT code and VASP agreed within 0.05 eV on a centre and 1 point on a share nine times in ten, but another choice of orbitals often changes a share by 10 to 60% of itself, and typically moves a centre by 0.1 eV, or by 0.3 for an early metal's d and 0.7 for a metal's p."}, "notes": ["Our DFT code projects the states on free atoms' orbitals, made orthogonal by Löwdin's method, and our own script averages over energy, so counts and shares are approximate.", "A shell's centre is the mean energy of the middle 80% of its filled states, over all its element's atoms, and its marks are the means around their 10% and 90% points. Its count includes its share of the bonds, so a formally empty shell has one too.", "What a shell has below the lowest energy that is counted, as in the 2s bands of N, O and F, is left out, so its count can be short.", "Energies are from the valence-band top, and states are counted down to −12 eV. A shell may have gaps between its marks, so its centre is a mean and needn't be a level. Weight in a distant band can pull a mark far out, and the centre too.", "The shares of the highest filled and the lowest empty state are means over any states that are degenerate with them. Those within 0.3 eV can differ, since a flatter band nearby can outweigh that state.", "The rest of the states lies in shells that aren't named, such as most elements' outer s, or in no orbital, as between the atoms. Most metals' empty p shells aren't projected on, so their neighbours' counts and shares take in part of that weight.", "The remaining notes are on the crystal's structure and ground state.", "r²SCAN can choose the wrong magnetic order, or give one to a crystal that really has none."], "caution": "The crystal's structure or ground state is in some doubt; see the notes after the results.", "values": {"filled_shells": {"Ag 4d": {"electrons_per_atom": 9.5, "centre_eV": -2.67, "lower_mark_eV": -4.7, "upper_mark_eV": -1.0}, "Zr 4d": {"electrons_per_atom": 1.7, "centre_eV": -4.44, "lower_mark_eV": -6.9, "upper_mark_eV": -1.7}, "B 2p": {"electrons_per_atom": 1.0, "centre_eV": -5.08, "lower_mark_eV": -6.3, "upper_mark_eV": -2.6}, "O 2p": {"electrons_per_atom": 4.9, "centre_eV": -3.49, "lower_mark_eV": -6.5, "upper_mark_eV": -1.0}}, "shares_within_0.3_eV_of_the_valence_band_top_percent": {"O 2p": 62, "Ag 4d": 31, "Zr 4d": 2, "B 2p": 1, "the rest": 4}, "shares_within_0.3_eV_of_the_conduction_band_bottom_percent": {"O 2p": 50, "Ag 4d": 42, "Zr 4d": 1, "B 2p": 1, "the rest": 6}, "shares_of_the_highest_filled_state_percent": {"O 2p": 62, "Ag 4d": 33, "Zr 4d": 1, "B 2p": 1, "the rest": 3}, "shares_of_the_lowest_empty_state_percent": {"O 2p": 48, "Ag 4d": 43, "Zr 4d": 2, "B 2p": 1, "the rest": 6}}, "structure": {"cell": {"a": 7.271, "b": 9.867, "c": 6.544, "beta": 109.5}, "sites": [["Ag", "4e", 0, 0.0907, 0.25], ["Zr", "4e", 0, 0.5671, 0.25], ["B", "8f", 0.2429, 0.3398, 0.2551], ["O", "8f", 0.0884, 0.3972, 0.0919], ["O", "8f", 0.1759, 0.0673, 0.5843], ["O", "8f", 0.2091, 0.2919, 0.7543]], "relaxed_in": "r²SCAN", "starting_structure": "a calculated one from the Alexandria database"}, "ground_state": {"method": "r²SCAN", "program": "our DFT code", "energy_above_hull_meV_per_atom": 94, "magnetic_order": "antiferromagnetic"}, "notes_on_the_results": {"notes": ["The remaining notes are on the crystal's structure and ground state.", "Without a U, the gap in r²SCAN of a compound with moments on an open d shell can be several times too narrow."]}, "run_times": {"this_property": ["Our DFT code, r²SCAN single point with density of states (40 atoms, 75 k-points, 432-point k-mesh for the density of states, spin-polarised): 2.4 min on 16 vCPUs (AMD EPYC)."]}}